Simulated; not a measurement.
{"material": "A free film of tetragonal (P4₂/nmc) HfO2 with (101) faces, 5 layers of cations thick, at its crystal's own lattice, with 3 × (H2O taken up) on each face of the cell", "series": ["A free film of tetragonal (P4₂/nmc) HfO2 with (101) faces, 5 layers of cations thick, at its crystal's own lattice, with both faces ended alike. What changes is the ending.", "A free film of HfO2 with faces that come from the fluorite cube's {111}, 5 layers of cations thick, at its crystal's own lattice, with 3 × (H2O taken up) on each face of the cell. What changes is the phase and its face.", "A free film of tetragonal (P4₂/nmc) HfO2 with (101) faces, 5 layers of cations thick, at its crystal's own lattice, with n × (H2O taken up) on each face of the cell. What changes is the number n.", "A free film of a compound in the phase tetragonal (P4₂/nmc) with (101) faces, 5 layers of cations thick, at its crystal's own lattice, with 3 × (H2O taken up) on each face of the cell. What changes is the compound."], "method": "Plane-wave PAW DFT in VASP 6.6.1, with static nuclei and a 600 eV cutoff, on a neutral periodic film of Hf20O46H12 with 14 Å of vacuum and a dipole correction. It was cut from the crystal's r²SCAN+rVV10 structure (indexed on a cell of 3.565, 3.565 and 5.157 Å at 90.0°, 90.0° and 90.0°), with a face of 7.131 × 7.212 Å at 60.4°. Energies are on a 1×2 k-mesh that is shifted off Γ. Levels are on a 2×2 one with Γ, which can miss a band's edge, and so are HSE06's energies, as differences from r²SCAN+rVV10's. One-shot HSE06 is HSE06's energy and levels on r²SCAN+rVV10's orbitals, without self-consistency. There is no vibrational energy, substrate or electrode. The learned potential PET-MAD, with an electrostatic term of ours, relaxed 633 arrangements of a face on 1 cut of the crystal, with the inside held, and then 48 whole films. It also relaxed 4 starts made from the forms that like films take at another thickness or strain, in a smaller cell or in a like compound. With steps from PET-MAD, r²SCAN+rVV10 relaxed 2 structures, and this is the lowest that keeps the phase. The others ended -0.47 eV from it. No larger cell was searched, and no other phase unless this film or a like one fell into it. Every atom was free, with no symmetry. The other functionals' values are single points on that structure and on its crystal's. By our own marks, a film keeps its phase if at most a twentieth of its middle layers' bonds break, as few are new, and as vectors they lie within 0.3 Å of the crystal's on average, and keep 40% of the differences between their lengths. A bond that moves by over 1.2 Å counts as broken.", "known_errors": ["r²SCAN+rVV10's adsorption energies of water, with no vibrations, against 10 heats measured on oxides' powders: 39% off on average (our mark is 25%), and 10 are too large in size; the changes between them are 59% off (mark 50%), and 26 of 33 go the right way. This missed our marks.", "r²SCAN+rVV10's adsorption energies of water and ammonia, with no vibrations, against 6 from thermal desorption off single faces of TiO2 and MgO: 24% off on average (our mark is 25%), and 5 are too large in size; the changes between them are 40% off (mark 50%), and 6 of 6 go the right way. This met our marks.", "r²SCAN+rVV10's surface energies with water, against 7 measured on powders: 62% off on average (our mark is 25%), and 0 are too large in size; the changes between them are 92% off (mark 50%), and 13 of 17 go the right way. This missed our marks.", "The crystals' ionisation energies in HSE06, one-shot or self-consistent, against 9 from photoemission on oxides and GaN: 7% off on average (our mark is 10%), and 3 are too large in size; the changes between them are 71% off (mark 50%), and 24 of 27 go the right way. This missed our marks.", "A search with twice the effort, from another seed, found a lower form, by over 0.02 J/m², in 3 of 34 films with an ending or moved ions that keep their phase. The largest gain was 0.09 J/m², or 8% of their mean surface energy.", "The records give the forms so found, but a film with no such start may have missed as much.", "With hydrogen on the faces, the levels depend on which of several nearly tied arrangements is lowest. In 33 of our first 94 watered films with several forms, those within 0.1 eV of each other differed by over 0.5 eV in the vacuum's step, and by up to 1.9 eV, or 30% of an ionisation energy.", "In PBEsol, Quantum ESPRESSO's energies for each area differ from VASP's by 1.1% on average, in 82 of our bare films.", "On average over the 348 of our bare HfO2 films that had both, one-shot HSE06 differs from self-consistent HSE06 by 0.3% in the energy for each area, +0.05 eV (+0.6%) in the ionisation energy and +0.13 eV (+2.5%) in the gap.", "Another code, our DFT code, with its own PAW files, puts the polar, antipolar and tetragonal crystals' r²SCAN+rVV10 energies over the monoclinic's within 2.1 meV per cation of VASP's, and within 3.5%."], "doubts": ["Some of these results are doubtful; see the notes after them."], "thickness_at_the_crystal's_density_nm": 1.47, "r²SCAN+rVV10_phase": "Of the 64 bonds that its middle has as cut, it has broken 0, and it has made 0 new. As vectors they lie 0.09 Å from the crystal's, and have 114% of the differences between their lengths. The coordination there is 6.4. So it keeps its phase. It is only metastable, as another film that was found lies 0.47 eV a cell (24 meV per cation) lower in r²SCAN+rVV10, at the same lattice. Of the 64 bonds that that one's middle has as cut, it has broken 8, and it has made 0 new. As vectors they lie 0.41 Å from the crystal's, and have 161% of the differences between their lengths. The coordination there is 6.0. So it has left its phase, as it was cut. Of the compound's crystals that we calculated, each turned and strained to fit, the nearest to its middle is monoclinic (P2₁/c), with the atoms a root-mean-square 0.25 Å off, and the next is non-polar orthorhombic (Pbcn), at 0.27 Å. That is no close fit.", "energies": {"about": "The film's energy over that of its crystal and the gases, for the area of its two faces, so it's their mean. The cell takes up 6 H2O, as free molecules at 0 K.", "surface_energy_J_per_m2": {"r²SCAN+rVV10": 0.032, "r²SCAN": -0.084, "PBEsol": -0.085, "LDA": -0.22, "one-shot HSE06": -0.026}, "the_compound's_usual_phase": "monoclinic (P2₁/c)", "the_film's_energy_over_that_phase's_crystal_and_the_gases_meV_per_cation": {"r²SCAN+rVV10": 136.6, "r²SCAN": 124.0, "PBEsol": 111.0, "LDA": 53.3, "one-shot HSE06": 148.3}, "its_own_crystal's_part_of_that_meV_per_cation": {"r²SCAN+rVV10": 127.8, "r²SCAN": 147.5, "PBEsol": 134.8, "LDA": 114.6, "one-shot HSE06": 155.5}, "coverage": "6.71 × (H2O taken up) per nm²", "energy_of_the_change_from_the_bare_film_eV": {"for": "each (H2O taken up)", "r²SCAN+rVV10": -1.419, "r²SCAN": -1.302, "PBEsol": -1.234, "LDA": -1.578, "one-shot HSE06": -1.142, "methods_agree_on_the_sign": "yes"}}, "r²SCAN+rVV10_stress": {"about": "The film's stress beyond its crystal's, as the mean of its two faces. It's positive where a face would shrink, and x is along the cell's first axis.", "surface_stress_N_per_m": {"xx": 0.23, "yy": 2.47, "xy": -0.93}}, "levels_eV": {"the_top's_vacuum_over_the_bottom's": {"r²SCAN+rVV10": 0.0, "r²SCAN": 0.0, "PBEsol": 0.0, "LDA": 0.0}, "about_the_edges": "Against the vacuum beside each face. The film's own edges are its last filled and first empty levels, wherever in the film they lie. The crystal's edges are those of the bulk, placed by the mean potential at the middle layers' cations, so they leave out surface states and confinement.", "the_film's_own_edges": {"r²SCAN+rVV10": {"top": {"ionisation_energy": 6.47, "electron_affinity": 1.06}, "bottom": {"ionisation_energy": 6.46, "electron_affinity": 1.05}, "gap": 5.41}, "one-shot HSE06": {"top": {"ionisation_energy": 7.19, "electron_affinity": 0.86}, "bottom": {"ionisation_energy": 7.19, "electron_affinity": 0.86}, "gap": 6.33}}, "the_crystal's_edges": {"r²SCAN+rVV10": {"top": {"ionisation_energy": 6.43, "electron_affinity": 1.25}, "bottom": {"ionisation_energy": 6.42, "electron_affinity": 1.24}, "gap": 5.18}, "one-shot HSE06": {"top": {"ionisation_energy": 7.13, "electron_affinity": 0.79}, "bottom": {"ionisation_energy": 7.13, "electron_affinity": 0.78}, "gap": 6.35}}, "change_in_the_crystal's_ionisation_energy_from_the_bare_film_as_the_faces'_mean": {"r²SCAN+rVV10": -1.26, "one-shot HSE06": -1.25, "methods_agree_on_the_sign": "yes"}}, "r²SCAN+rVV10_structure": {"about": "Coordinations are Hoppe's effective ones, with their weighted bond lengths. An anion's charge is Bader's, with its hydrogens'. A face's anions are those down to 1.2 Å under its outer layer of cations.", "space_group_within_0.05_A": "P-1", "its_cut_leaves_two_like_faces": true, "the_crystal": {"coordination": 6.8, "bond_A": 2.143, "bader_charge_e": 2.68, "anions": ["8 O on 4 cations at 2.21 Å, -1.34 e"]}, "layers_of_cations_from_the_top": {"coordination": [6.0, 6.3, 6.4, 6.3, 6.0], "bond_A": [2.105, 2.124, 2.134, 2.124, 2.105], "bader_charge_e": [2.67, 2.67, 2.67, 2.67, 2.67]}, "spacings_between_them_A": [3.025, 2.968, 2.968, 3.025], "their_changes_from_the_crystal's_percent": [3.1, 1.2, 1.2, 3.1], "each_face's_anions_and_any_foreign_ones_inside": {"top": ["5 O on 3 cations at 2.11 Å, -1.32 e", "1 O on 4 cations at 2.24 Å, -1.32 e", "2 OH on 1 cation at 2.07 Å, -0.69 e", "1 OH on 2 cations at 2.20 Å, -0.70 e", "1 OH on 3 cations at 2.32 Å, -0.70 e", "1 OH2 on 1 cation at 2.34 Å, -0.00 e"], "bottom": ["5 O on 3 cations at 2.11 Å, -1.32 e", "1 O on 4 cations at 2.24 Å, -1.32 e", "2 OH on 1 cation at 2.07 Å, -0.69 e", "1 OH on 2 cations at 2.20 Å, -0.70 e", "1 OH on 3 cations at 2.32 Å, -0.70 e", "1 OH2 on 1 cation at 2.34 Å, -0.00 e"]}, "cell_A": [[7.131, 0.0, 0.0], [3.565, 6.269, 0.0], [0.0, 0.0, 31.7]], "fractional_positions": {"H": "0.2449 0.4926 0.7797; 0.7199 0.3979 0.7700; 0.2851 0.1526 0.7649; 0.0556 0.1856 0.7609; 0.4331 0.6702 0.7480; 0.8937 0.6344 0.7471; 0.0340 0.0107 0.2530; 0.4945 0.9748 0.2520; 0.8721 0.4597 0.2391; 0.6426 0.4926 0.2351; 0.2078 0.2470 0.2300; 0.6830 0.1525 0.2203", "O": "0.3338 0.3774 0.7610; 0.2085 0.0726 0.7593; 0.8118 0.4277 0.7523; 0.9540 0.6874 0.7258; 0.4159 0.6633 0.7180; 0.4747 0.0791 0.7036; 0.9442 0.0875 0.6989; 0.0943 0.3214 0.6756; 0.5697 0.3289 0.6661; 0.6593 0.7234 0.6609; 0.1326 0.7184 0.6597; 0.2756 0.9707 0.6249; 0.7707 0.9644 0.6195; 0.8110 0.3823 0.6141; 0.2946 0.3960 0.6061; 0.4412 0.6237 0.5770; 0.9321 0.6206 0.5744; 0.9924 0.0424 0.5655; 0.4725 0.0453 0.5652; 0.6101 0.2803 0.5290; 0.1119 0.2798 0.5268; 0.1471 0.7044 0.5184; 0.6438 0.7098 0.5181; 0.2837 0.9352 0.4819; 0.7804 0.9405 0.4816; 0.8158 0.3652 0.4731; 0.3178 0.3647 0.4710; 0.4551 0.5998 0.4348; 0.9355 0.6025 0.4345; 0.9955 0.0244 0.4256; 0.4863 0.0213 0.4230; 0.6330 0.2491 0.3939; 0.1167 0.2627 0.3860; 0.1570 0.6807 0.3804; 0.6522 0.6744 0.3751; 0.7950 0.9266 0.3403; 0.2683 0.9216 0.3391; 0.3579 0.3161 0.3339; 0.8333 0.3237 0.3244; 0.9835 0.5576 0.3011; 0.4530 0.5660 0.2964; 0.5118 0.9818 0.2820; 0.9737 0.9577 0.2742; 0.1160 0.2173 0.2477; 0.7191 0.5727 0.2407; 0.5941 0.2677 0.2390", "Hf": "0.2801 0.4405 0.6979; 0.2663 0.9713 0.6884; 0.7733 0.4257 0.6871; 0.7816 0.9363 0.6828; 0.6217 0.7564 0.5955; 0.1223 0.7434 0.5954; 0.6114 0.2674 0.5932; 0.1199 0.2542 0.5905; 0.9690 0.0668 0.5012; 0.4648 0.0696 0.5009; 0.4626 0.5754 0.4991; 0.9584 0.5783 0.4988; 0.8077 0.3908 0.4094; 0.3162 0.3777 0.4068; 0.8053 0.9015 0.4046; 0.3057 0.8887 0.4045; 0.1461 0.7087 0.3171; 0.1544 0.2194 0.3129; 0.6614 0.6738 0.3116; 0.6476 0.2045 0.3021"}}, "notes_on_the_results": {"doubts": ["The bare film that its change counts from is only metastable, 0.09 J/m² over one that has left the phase, in r²SCAN+rVV10.", "No barrier towards the lower film was calculated, so this one may only rest on a shoulder on the way there."]}, "run_times": ["a crystal's r²SCAN+rVV10 relaxation in VASP, with steps from PET-MAD, 6 runs (12 atoms): 264 to 519 s each on 8 vCPUs (AMD EPYC).", "a search of the faces with the learned potential PET-MAD, 5 runs (60 to 78 atoms): 212 to 770 s each on 16 vCPUs (AMD EPYC, Intel Xeon).", "a film's r²SCAN+rVV10 relaxation in VASP, with steps from PET-MAD, 6 runs (60 to 78 atoms): 738 to 2,574 s each on 16 vCPUs (AMD EPYC, Intel Xeon).", "relaxations with the learned potential PET-MAD, 3 runs (60 to 78 atoms): 65 to 118 s each on 8 vCPUs (AMD EPYC, Intel Xeon).", "a film's single points in VASP, in r²SCAN+rVV10, r²SCAN, PBEsol and the LDA, with Bader's charges by critic2, 2 runs (60 to 78 atoms): 1,176 to 1,240 s each on 16 vCPUs (AMD EPYC).", "a film's one-shot HSE06 single point in VASP, after one in r²SCAN+rVV10 (78 atoms): 966 s on 32 vCPUs (AMD EPYC).", "a crystal's single points in VASP, in r²SCAN+rVV10, r²SCAN, PBEsol and the LDA, with Bader's charges by critic2, 2 runs (12 atoms): 244 to 288 s each on 8 vCPUs (AMD EPYC).", "a crystal's one-shot HSE06 single point in VASP, after one in r²SCAN+rVV10, 3 runs (12 atoms): 135 to 234 s each on 8 vCPUs (AMD EPYC).", "a crystal's r²SCAN+rVV10 relaxation in VASP, with steps from PET-MAD, 3 runs (12 to 24 atoms): 415 to 482 s each on 16 vCPUs (AMD EPYC).", "a crystal's single points in VASP, in r²SCAN+rVV10, r²SCAN, PBEsol and the LDA, with Bader's charges by critic2 (12 atoms): 176 s on 16 vCPUs (AMD EPYC).", "a film's one-shot HSE06 single point in VASP, after one in r²SCAN+rVV10 (60 atoms): 1,180 s on 16 vCPUs (AMD EPYC).", "a molecule's r²SCAN+rVV10 relaxation in VASP, and its single points in the other functionals (3 atoms): 457 s on 16 vCPUs (AMD EPYC)."]}